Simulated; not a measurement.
{"series": "Fe on C's site in diamond, at each charge, as a scatterer of heat", "what_changes": "the charge", "about": "These values are gathered from the members' own records, and the series may have further members that aren't given here. A pair of members is compared in the methods that have both. The methods disagree on it if two put it in opposite orders, each by more than any stated margin, and it's otherwise too close to tell if one is within that margin. Signs are counted likewise. A percentage is null where the mean size is within the margin. Agreement between methods doesn't show that they're right.", "quantities": [{"quantity": "the thermal resistivity that 1e20 defects per cm³ add at 300 K, in m K/kW", "methods_and_checks": ["Each value is from VASP's force constants in that method, our T-matrix for one defect, and phono3py's Boltzmann equation, with our own sum over the three lowest branches. HSE06 and PBEsol take part of their force constants from r²SCAN, so the three aren't independent. Scattering by free carriers is left out, and for dopants that give them the measured added resistivity is typically four times r²SCAN's. For other impurities r²SCAN's is typically off by a factor of 1.6, either way. Both missed our pass mark of 1.5. Defects nearly always lower the conductivity, so the tally of signs says little here."], "members": [{"member": "a charge of +1", "r²SCAN": 1.3}, {"member": "a charge of 0", "r²SCAN": 1.26, "HSE06": 1.16, "PBEsol": 1.25}]}, {"quantity": "the fall in the conductivity, as a mean over directions, at 300 K with 1e20 defects per cm³, in per cent", "methods_and_checks": ["Each value is from VASP's force constants in that method, our T-matrix for one defect, and phono3py's Boltzmann equation, with our own sum over the three lowest branches. HSE06 and PBEsol take part of their force constants from r²SCAN, so the three aren't independent. Scattering by free carriers is left out, and for dopants that give them the measured added resistivity is typically four times r²SCAN's. For other impurities r²SCAN's is typically off by a factor of 1.6, either way. Both missed our pass mark of 1.5. Defects nearly always lower the conductivity, so the tally of signs says little here."], "members": [{"member": "a charge of +1", "r²SCAN": 74.6}, {"member": "a charge of 0", "r²SCAN": 74.0, "HSE06": 74.4, "PBEsol": 73.5}]}, {"quantity": "the guest's mean stiffness against being moved alone, as a change in per cent from that of the atom that it replaces", "methods_and_checks": ["Each value is from VASP's force constants in that method, our T-matrix for one defect, and phono3py's Boltzmann equation, with our own sum over the three lowest branches. HSE06 and PBEsol take part of their force constants from r²SCAN, so the three aren't independent. Scattering by free carriers is left out, and for dopants that give them the measured added resistivity is typically four times r²SCAN's. For other impurities r²SCAN's is typically off by a factor of 1.6, either way. Both missed our pass mark of 1.5."], "members": [{"member": "a charge of +1", "r²SCAN": -20.0}, {"member": "a charge of 0", "r²SCAN": 0.0, "HSE06": -5.0, "PBEsol": -3.0}]}]}